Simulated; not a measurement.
{"formula": "SrCu2O3", "space_group": "Cmmm", "property": "core-level shift in X-ray photoemission", "of": {"line": "Sr 3d", "reference": "strontium, in space group 225"}, "method": {"name": "r²SCAN without spin–orbit coupling, with a core electron taken out of one atom in a supercell of 96 atoms, and the valence electrons relaxed (ΔSCF). Our own script subtracts the reference crystal's result", "program": "VASP 6.6.1, with our DFT code and pydefect 0.10.1 for a charged supercell's images", "known_error": "Our only tests on magnets were ten lines of Fe, Co, Ni, NiO, Co₃Sn₂S₂, CuBi₂O₄ and VN (to which r²SCAN gives moments), of which divalent Cu's lay 1.5 eV below the measured one, and the others from 0.7 below to 0.4 above, while in ionic oxides without moments most lines were about 1 eV too high."}, "notes": ["The hole leaves the supercell charged. The screening part includes a correction of +0.28 eV for its periodic images, with the electrons' permittivity of 3.6 to 11.8 that our DFT code gives in PBEsol+U.", "Counted from the valence band's top, as the known error's measurements of such crystals are too, a shift tells as much of that top as of the atom's charge. Counted from the Fermi level, as most spectra are, the line would lie higher by up to that top's real distance from the conduction band. The top is r²SCAN's, whose error differs between kinds of state, so a small shift between two crystals with unlike tops may be the functional's.", "A positive shift is a higher binding energy than the reference's. The initial-state part is from the level's depth in the ground state, and the screening part is positive where the hole is screened less well than in the reference. Satellites, vibrations and surfaces are left out.", "The level's depth is from the crystal's own cell, and the screening part from two runs of the supercell with the same settings, with the hole and without. There the hole's atom is a species of its own, and the others may have softer PAW files.", "The reference was calculated at its measured structure.", "The remaining notes are on the crystal's structure and ground state.", "The measured crystal that matches it was made under high pressure, and may be only metastable at normal pressure.", "r²SCAN can choose the wrong magnetic order, or give one to a crystal that really has none."], "caution": "The crystal's structure or ground state is in some doubt; see the notes after the results.", "values": {"binding_energy_from_the_valence_band_top_eV": 131.86, "binding_energy_shift_eV": -2.34, "initial_state_part_eV": -3.73, "screening_part_eV": 1.39, "counted_from": "the valence band's top", "reference_counted_from": "the Fermi level"}, "structure": {"cell": {"a": 3.92, "b": 11.526, "c": 3.504}, "sites": [["Sr", "2a", 0, 0, 0], ["Cu", "4j", 0, 0.3347, 0.5], ["O", "2c", 0.5, 0, 0.5], ["O", "4j", 0, 0.1703, 0.5]], "relaxed_in": "r²SCAN", "starting_structure": "a calculated one from the Materials Project"}, "ground_state": {"method": "r²SCAN", "program": "our DFT code", "energy_above_hull_meV_per_atom": 8, "magnetic_order": "antiferromagnetic"}, "notes_on_the_results": {"notes": ["The spins were started in the crystal's antiferromagnetic order. The reference, strontium, is calculated with no moments allowed, so any shift includes what the moments themselves do.", "The remaining notes are on the crystal's structure and ground state.", "The crystal's relaxation began in space group Pmmn with 12 atoms in the primitive cell, and ended within 0.03 Å of the higher symmetry of space group Cmmm.", "Without a U, the gap in r²SCAN of a compound with moments on an open d shell can be several times too narrow."]}, "run_times": {"this_property": ["Our DFT code, PBEsol+U DFPT permittivity and Born charges with their ground state (24 atoms, 100 k-points, 400-point k-mesh for the field's response in a reduced basis, spin-polarised): 12 min on 32 vCPUs (AMD EPYC).", "pydefect, image-charge correction: 3 s on 4 vCPUs (AMD EPYC).", "Its runs, timed or not, include those on its reference."]}}